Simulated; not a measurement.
{"formula": "Cu2ZnSiS4", "space_group": "I-42m", "property": "phonon spectrum", "method": {"name": "harmonic phonons by finite displacements in r²SCAN", "program": "The DFT code for the forces and phonopy 4.13 for the interpolation, with our own scripts for the force constants and sums", "known_error": "In our tests of r²SCAN on insulators without moments, the highest optical frequency at Γ, without any longitudinal shift, was typically 1.3% from the measured one (91 crystals) and the entropy at 298 K 1.2% (62), with nine in ten within about 6 and 4%, but one soft polar mode was 30% too low."}, "notes": ["The force constants are from frozen waves at 10 distinct wavevectors, on a superlattice that is at least 14 Å across.", "The LO–TO splitting is from Born charges and ε∞ found by perturbation theory with r²SCAN.", "The optical frequencies at Γ are without the shift of the longitudinal modes.", "The sums over the modes are given whether or not the crystal survives to each temperature, and leave out anharmonicity and thermal expansion.", "An instability between the calculated wavevectors could be missed, as could a weak one to a uniform strain.", "The Debye temperature is that of a Debye spectrum with the same mean frequency, and can lie far from the usual one, which rests on the sound waves.", "The dispersion's lines are in the reciprocal axes of the conventional cell, and run from Γ up to the wave that doubles the primitive cell. A point with * is interpolated, which is least sure for the lowest branches, and can make a real mode imaginary. At ζ = 0 the longitudinal modes have their shift for that direction.", "Wavevectors q are in the reciprocal axes of the conventional cell.", "The remaining notes are on the crystal's structure and ground state.", "r²SCAN puts Cu's and Ag's filled d levels too high, so such a compound's gap is typically 0.6 to 1.1 eV too narrow, and can close."], "values": {"has_imaginary_modes": false, "highest_frequency_cm-1": 530, "optical_frequencies_at_gamma_cm-1": [85, 85, 94, 118, 118, 123, 188, 202, 202, 282, 282, 294, 294, 294, 314, 326, 331, 379, 476, 476, 501], "highest_longitudinal_frequency_at_gamma_cm-1": 528, "frequencies_at_zone_boundary_cm-1": {"q = (1/2, 1/2, 0)": [64, 73, 77, 78, 81, 95, 109, 109, 150, 202, 209, 215, 256, 273, 276, 281, 307, 323, 325, 336, 383, 486, 493, 513], "q = (0, 0, 1)": [72, 72, 79, 81, 81, 106, 110, 110, 129, 192, 217, 217, 275, 275, 289, 289, 298, 305, 317, 330, 378, 483, 483, 530], "q = (1/2, 0, 1/2)": [74, 77, 81, 81, 98, 109, 122, 125, 147, 194, 201, 208, 268, 276, 283, 301, 302, 311, 320, 329, 374, 488, 489, 507]}, "dispersion_cm-1": {"(ζ, 0, 0)": {"ζ = 0": [0, 0, 0, 85, 87, 94, 118, 118, 123, 188, 202, 212, 282, 283, 294, 294, 305, 314, 326, 331, 379, 476, 501, 507], "ζ = 1/4*": [47, 51, 79, 87, 92, 97, 113, 120, 127, 192, 204, 204, 278, 282, 282, 300, 300, 319, 326, 327, 376, 483, 494, 507], "ζ = 1/2": [71, 75, 81, 83, 99, 109, 121, 126, 146, 197, 198, 207, 266, 280, 281, 301, 302, 313, 320, 327, 374, 483, 498, 504], "ζ = 3/4*": [71, 75, 80, 87, 92, 109, 112, 116, 139, 193, 212, 214, 273, 276, 283, 295, 300, 308, 321, 323, 375, 482, 492, 517], "ζ = 1": [72, 72, 79, 81, 81, 106, 110, 110, 129, 192, 217, 217, 275, 275, 289, 289, 298, 305, 317, 330, 378, 483, 483, 530]}, "(ζ, ζ, 0)": {"ζ = 0": [0, 0, 0, 85, 87, 94, 118, 118, 123, 188, 202, 212, 282, 283, 294, 294, 305, 314, 326, 331, 379, 476, 501, 507], "ζ = 1/8*": [27, 39, 64, 85, 93, 93, 114, 117, 127, 190, 203, 207, 279, 283, 286, 298, 300, 317, 329, 330, 378, 477, 497, 509], "ζ = 1/4": [50, 71, 82, 89, 89, 99, 105, 126, 139, 195, 197, 208, 270, 278, 281, 292, 304, 317, 330, 332, 377, 482, 491, 511], "ζ = 3/8*": [65, 78, 79, 80, 89, 97, 108, 112, 148, 201, 202, 213, 260, 276, 279, 280, 308, 318, 329, 334, 380, 488, 489, 511], "ζ = 1/2": [64, 73, 77, 78, 81, 95, 109, 109, 150, 202, 209, 215, 256, 273, 276, 281, 307, 323, 325, 336, 383, 486, 493, 513]}, "(0, 0, ζ)": {"ζ = 0": [0, 0, 0, 85, 85, 94, 118, 118, 123, 191, 202, 202, 282, 282, 294, 294, 294, 314, 331, 332, 379, 476, 476, 528], "ζ = 1/4*": [28, 28, 42, 85, 85, 92, 116, 116, 122, 192, 204, 204, 282, 282, 293, 293, 295, 314, 329, 331, 379, 477, 477, 529], "ζ = 1/2": [51, 51, 79, 84, 84, 87, 114, 114, 121, 192, 209, 209, 280, 280, 291, 291, 296, 312, 323, 330, 378, 479, 479, 529], "ζ = 3/4*": [66, 66, 82, 82, 82, 102, 111, 111, 123, 192, 214, 214, 277, 277, 289, 289, 298, 308, 318, 330, 378, 482, 482, 530], "ζ = 1": [72, 72, 79, 81, 81, 106, 110, 110, 129, 192, 217, 217, 275, 275, 289, 289, 298, 305, 317, 330, 378, 483, 483, 530]}}, "density_of_states": {"bin_width_cm-1": 40, "percent_of_modes": [0, 10, 21, 6, 4, 8, 9, 16, 8, 4, 0, 0, 12, 0]}, "mean_frequency_cm-1": 239, "mean_frequency_by_element_cm-1": {"Cu": 121, "Zn": 141, "Si": 377, "S": 287}, "debye_temperature_of_the_mean_frequency_K": 458, "widest_gap_cm-1": 93, "branch_groups": [{"branches": 9, "range_cm-1": [0, 150], "kinetic_energy_percent": {"Cu": 55, "Zn": 25, "S": 16}}, {"branches": 3, "range_cm-1": [188, 217], "kinetic_energy_percent": {"S": 47, "Si": 25, "Cu": 18, "Zn": 10}}, {"branches": 8, "range_cm-1": [256, 336], "kinetic_energy_percent": {"S": 87}}, {"branches": 1, "range_cm-1": [374, 383], "kinetic_energy_percent": {"S": 99}}, {"branches": 3, "range_cm-1": [476, 530], "kinetic_energy_percent": {"Si": 62, "S": 38}}], "zero_point_energy_meV_per_atom": 44.4, "vibrational_free_energy_meV_per_atom": {"50 K": 44, "100 K": 41, "200 K": 26, "298 K": 2, "600 K": -114, "1000 K": -324}, "vibrational_entropy_J_per_K_mol_atoms": {"50 K": 2.9, "100 K": 8.8, "200 K": 19.7, "298 K": 27.9, "600 K": 44.1, "1000 K": 56.6}, "isochoric_heat_capacity_J_per_K_mol_atoms": {"50 K": 5.7, "100 K": 12.0, "200 K": 19.1, "298 K": 21.8, "600 K": 24.1, "1000 K": 24.6}, "isochoric_specific_heat_at_298_K_J_per_g_K": 0.501, "mean_on_site_force_constant_N_per_m": {"Cu": 70, "Zn": 99, "Si": 275, "S": 177}, "rms_displacement_along_one_axis_at_298_K_Å": {"Cu": 0.117, "Zn": 0.105, "Si": 0.081, "S": 0.088}, "rms_displacement_along_one_axis_at_0_K_Å": {"Cu": 0.052, "Zn": 0.048, "Si": 0.047, "S": 0.049}, "rms_displacement_by_axis_at_298_K_Å": {"Cu": {"c": 0.115, "perpendicular to c": 0.118}, "Zn": {"c": 0.109, "perpendicular to c": 0.102}, "Si": {"c": 0.082, "perpendicular to c": 0.081}, "S": {"c": 0.088, "perpendicular to c": 0.088}}}, "structure": {"cell": {"a": 5.225, "c": 10.486}, "sites": [["Cu", "4d", 0, 0.5, 0.25], ["Zn", "2a", 0, 0, 0], ["Si", "2b", 0, 0, 0.5], ["S", "8i", 0.2333, 0.2333, 0.3772]], "relaxed_in": "r²SCAN", "starting_structure": "a calculated one from the Alexandria database"}, "ground_state": {"method": "r²SCAN", "program": "dft", "energy_above_hull_meV_per_atom": 0, "magnetic_order": "none"}, "notes_on_the_results": {"notes": ["The zone's boundary is listed only where a wave doubles the cell. The softest mode there has 79% of its kinetic energy on Cu and 21% on S, and moves the atoms mostly perpendicular to c. Cu moves furthest."]}, "run_times": {"this_property": ["r²SCAN single point, 11 runs (8 atoms, 256 k-points): 30 to 66 s each on 4 vCPUs (Intel Xeon), summing to 11 min.", "r²SCAN single point, 67 runs: from 8 s (16 atoms, 128 k-points) to 99 s (32 atoms, 64 k-points) on 16 vCPUs, summing to 38 min.", "r²SCAN DFPT permittivity and Born charges with their ground state (8 atoms, 5×5×5 k-mesh, further k-points of its own for the field's response): 40 s on 4 vCPUs (AMD EPYC).", "phonopy, phonon spectrum and thermal properties from given force constants (8 atoms): 2 s on 4 vCPUs (AMD EPYC).", "phonopy, phonon density of states from given force constants (8 atoms): 2 s on 4 vCPUs (AMD EPYC).", "phonopy, phonon dispersion from given force constants (8 atoms): 2 s on 4 vCPUs (AMD EPYC).", "Together these used 11 vCPU-hours."]}}